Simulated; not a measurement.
{"formula": "La2Ir3AgSn4", "space_group": "P-4m2", "property": "Bader charges", "method": {"name": "r²SCAN, with Bader's analysis of the density", "program": "our DFT code", "known_error": "In our tests on over 100 crystals, our DFT code's and VASP's mean charges of an element differed by 0.01 e in the median, and by about 0.3 e at most, in perchlorates, where our DFT code's match a calculation with all the electrons."}, "notes": ["Sites are numbered by element in the order of the structure's list, and are given only where an element's atoms differ by 0.05 e or more.", "A Bader charge is not an oxidation state: in a salt it's usually smaller, and in an alloy it also counts how the atoms share the space.", "Our own script averages the atoms' charges, and gives any maximum of the density on a bond between two like atoms of a non-metal or metalloid to those atoms.", "Electrons between the atoms, as in an electride, count as an atom's unless the density has a maximum there.", "The values leave out spin–orbit coupling."], "values": {"mean_charges_e": {"La": 1.63, "Ir": -1.45, "Ag": -0.34, "Sn": 0.36}, "charges_of_unlike_sites_e": {"Ir1": -1.2, "Ir2": -1.57, "Sn1": 0.47, "Sn2": 0.47, "Sn3": 0.25}, "mean_basin_volumes_Å3": {"La": 22.8, "Ir": 26.3, "Ag": 20.4, "Sn": 20.2}}, "structure": {"cell": {"a": 4.561, "c": 10.844}, "sites": [["La", "2g", 0, 0.5, 0.2556], ["Ir", "1a", 0, 0, 0], ["Ir", "2g", 0, 0.5, 0.6278], ["Ag", "1b", 0.5, 0.5, 0], ["Sn", "1c", 0.5, 0.5, 0.5], ["Sn", "1d", 0, 0, 0.5], ["Sn", "2g", 0, 0.5, 0.866]], "relaxed_in": "r²SCAN", "starting_structure": "a calculated one from the Alexandria database"}, "ground_state": {"method": "r²SCAN", "program": "our DFT code", "energy_above_hull_meV_per_atom": 40, "magnetic_order": "none"}, "run_times": {"this_property": ["Our DFT code, r²SCAN single point with Bader charges (10 atoms, 384 k-points): 42 s on 4 vCPUs (AMD EPYC)."]}}